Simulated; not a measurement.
{"reaction": "In(nPr)Cl2 → InCl2 + nPr", "what": "Loss of nPr from dichloro(propyl)indium as a radical, in the gas", "ligands": {"nPr": "propyl"}, "about": "Each species is calculated as one uncharged molecule in vacuum, in its lowest form found, whatever its form in a real solid, liquid or vapour. Molecules are chosen to fill series, and some have never been made.", "series": ["Loss of nPr from M(nPr)Cl2 as a radical, in the gas", "Loss of X from InCl2X as a radical, in the gas", "Loss of nPr from In(nPr)Z2 as a radical, in the gas"], "method": {"program": "The DFT code, in Gaussian basis sets, with all electrons and scalar relativity (X2C).", "structures": "Shapes, conformers and spins were searched with the learned potential OrbMol-v2. The lowest few of each spin were then relaxed in PBE0-D3(BJ), which also gave the harmonic vibrations. That used x2c-TZVPPall on C and H, and the energies' basis on other atoms.", "energies": "Single points on those structures, each with a search for lower electronic states, in x2c-TZVPPall (quadruple zeta from K on) with added diffuse functions, and with no counterpoise correction. Open shells are unrestricted, and so is a singlet where that lowers it. Each species has the spin that is lowest in ωB97M-V, which is the main method. ωB97M(2) is a double hybrid.", "CCSD(T)": "On restricted Hartree–Fock orbitals, in x2c-TZVPPall, plus MP2's change on going to x2c-QZVPPall with added diffuse functions. Hf to Hg instead have cc-pwCVTZ-PP and cc-pwCVQZ-PP, with core potentials. The valence is correlated, with any shells just under it, and the rest is frozen. It isn't extrapolated to a complete basis.", "thermal_terms": "An ideal gas at 1 bar, of rigid rotors with PBE0-D3(BJ)'s unscaled harmonic vibrations. The entropy of modes under about 100 cm⁻¹ is damped by Grimme's formula. Only one conformer counts, so entropies and free energies of floppy molecules are rough. All the methods share these terms, and the spin–orbit shift.", "charges_and_bond_orders": "Intrinsic charges and spin populations come from the DFT code's own form of intrinsic atomic orbitals, and bond orders are Wiberg–Mayer indices in similar orbitals.", "spin_orbit_coupling": "Its shift is that of self-consistent two-component PBE0, in a triple-zeta basis with spin–orbit core potentials on heavy atoms. A light degenerate radical has its first-order lowering instead, and a free F, Cl or Br atom has its hydride's shift plus that lowering (an atom's from the DFT code's built-in PBE atom)."}, "check_against_measurements": "This reaction counts as unchecked, as the check had too few cases like it. On 36 measured main-group bond enthalpies (nearly all to H, halogens or alkyls, and none of them to Ga or In), ωB97M-V is off by a mean of 10 kJ/mol (3.1%), and passes the marks that were set beforehand.", "check_of_the_search": "Of 139 random reactions that were searched again, with 2.5 times the effort and other random starts, 0 of 263 species and 2 of 32 saddles came out over 4 kJ/mol lower. The largest fall in a barrier was 41 kJ/mol (13%). The reaction enthalpies moved by a mean of 0.1 kJ/mol (0.04%). That leaves out 1 whose repeat hadn't ended.", "products_less_reactants": {"enthalpy_at_298_K_kJ_per_mol": {"ωB97M-V": 253.2, "PBE0-D3(BJ)": 239.2, "r²SCAN-D4": 223.7, "ωB97M(2)": 257.1, "CCSD(T)": 254.8}, "agreement": "The 5 values agree on its sign. They span 33 kJ/mol, or 13% of ωB97M-V's.", "its_parts_kJ_per_mol": {"ωB97M-V electronic energy": 265.4, "spin–orbit shift": 0.2, "PBE0-D3(BJ) zero-point energy": -14.4, "heating to 298 K": 2.0}, "PBE0-D3(BJ)_entropy_at_298_K_J_per_mol_K": 181, "ωB97M-V_Gibbs_energy_at_1_bar_kJ_per_mol": {"298 K": 199, "500 K": 160, "700 K": 122}, "D3(BJ)_dispersion's_part_of_PBE0's_value_kJ_per_mol": 11.0}, "the_broken_bond_in_PBE0-D3(BJ)": {"ligand": "nPr", "distances_Å": {"In–C": 2.147}, "bond_order": 0.85, "relaxed_force_constant_N_per_m": 187, "ligand's_intrinsic_charge_e": -0.18, "ligand's_Bader_charge_e": -0.22, "electronic_energy_to_part_the_unrelaxed_fragments_kJ_per_mol": 279, "their_relaxation_afterwards_kJ_per_mol": {"the rest": -2, "the ligand": -27}}, "ceilings_on_the_rate": {"method": "A rough ceiling, as no path was searched: the equilibrium constant, times the rate at which the two products would rejoin if every collision of hard spheres 5 Å across did so, and at most kT/h. A barrier to rejoining, a change of spin or the need to line up makes the real rate lower, perhaps by powers of ten. It's the forward rate alone, in the high-pressure limit, so a small molecule at a reactor's pressure can be far slower, and a surface far faster. The rates aren't checked against measurements, and an error of 10 kJ/mol changes one 8-fold at 300 °C. The methods share their entropies, whose error can be tenfold too, and isn't in the spread.", "200 °C": {"log10_of_the_rate_per_s": {"ωB97M-V": -8.5, "PBE0-D3(BJ)": -6.9, "r²SCAN-D4": -5.2, "ωB97M(2)": -8.9, "CCSD(T)": -8.7}, "spread_across_methods_in_powers_of_ten": 3.7, "in_ωB97M-V": {"set_by": "the products' parting", "ΔH_kJ_per_mol": 252, "log10_of_the_prefactor_of_exp(−ΔH/RT)_per_s": 19.4}}, "300 °C": {"log10_of_the_rate_per_s": {"ωB97M-V": -3.6, "PBE0-D3(BJ)": -2.3, "r²SCAN-D4": -0.9, "ωB97M(2)": -3.9, "CCSD(T)": -3.7}, "spread_across_methods_in_powers_of_ten": 3.0, "in_ωB97M-V": {"set_by": "the products' parting", "ΔH_kJ_per_mol": 252, "log10_of_the_prefactor_of_exp(−ΔH/RT)_per_s": 19.4}}, "400 °C": {"log10_of_the_rate_per_s": {"ωB97M-V": -0.1, "PBE0-D3(BJ)": 1.0, "r²SCAN-D4": 2.2, "ωB97M(2)": -0.4, "CCSD(T)": -0.2}, "spread_across_methods_in_powers_of_ten": 2.6, "in_ωB97M-V": {"set_by": "the products' parting", "ΔH_kJ_per_mol": 251, "log10_of_the_prefactor_of_exp(−ΔH/RT)_per_s": 19.3}}}, "species": [{"species": "In(nPr)Cl2", "name": "dichloro(propyl)indium", "formula": "C3H7Cl2In", "spin": "singlet", "starts_relaxed": {"by the learned potential": 32, "by DFT, until clearly higher": 3}, "in_PBE0-D3(BJ)": {"bonds_to_the_centre": [{"ligand": "nPr", "count": 1, "distances_Å": {"In–C": 2.147}, "bond_order": 0.85, "relaxed_force_constant_N_per_m": 187, "ligand's_intrinsic_charge_e": -0.18}, {"ligand": "Cl", "count": 2, "distances_Å": {"In–Cl": 2.327}, "bond_order": 0.9, "relaxed_force_constant_N_per_m": 200, "ligand's_intrinsic_charge_e": -0.38}], "angles_degrees": {"C–In–Cl": [122, 127], "Cl–In–Cl": [111]}, "centre's_charge_e": {"intrinsic": 0.96, "Bader": 1.43}, "dipole_moment_D": 4.34, "highest_filled_level_eV": -8.12, "orbital_gap_eV": 6.51, "zero_point_energy_kJ_per_mol": 250.6, "entropy_at_298_K_J_per_mol_K": 418, "strongest_harmonic_infrared_bands_[cm⁻¹,km/mol]": [[343, 29], [360, 78], [3033, 34], [3099, 38], [3128, 29]], "atoms_Å": "In 0.000 0.000 0.000; C 2.533 -0.224 -2.267; C 2.860 0.491 -0.969; C 2.132 -0.088 0.233; H 3.118 0.167 -3.100; H 1.478 -0.097 -2.535; H 2.734 -1.296 -2.190; H 2.631 1.555 -1.070; H 3.939 0.429 -0.785; H 2.362 0.448 1.156; H 2.379 -1.139 0.393; Cl -1.572 -1.449 0.918; Cl -1.029 1.676 -1.258"}}, {"species": "InCl2", "name": "indium dichloride", "formula": "Cl2In", "spin": "doublet", "⟨S²⟩_in_ωB97M-V": 0.755, "starts_relaxed": {"by the learned potential": 8, "by DFT, until clearly higher": 3}, "in_PBE0-D3(BJ)": {"bonds_to_the_centre": [{"ligand": "Cl", "count": 2, "distances_Å": {"In–Cl": 2.352}, "bond_order": 0.95, "relaxed_force_constant_N_per_m": 178, "ligand's_intrinsic_charge_e": -0.36}], "angles_degrees": {"Cl–In–Cl": [119]}, "centre's_charge_e": {"intrinsic": 0.72, "Bader": 1.12}, "centre's_intrinsic_spin_population": 0.67, "dipole_moment_D": 2.57, "highest_filled_level_eV": -7.11, "orbital_gap_eV": 2.65, "zero_point_energy_kJ_per_mol": 4.5, "entropy_at_298_K_J_per_mol_K": 312, "strongest_harmonic_infrared_bands_[cm⁻¹,km/mol]": [[320, 19], [349, 82]], "atoms_Å": "In 0.000 0.000 0.000; Cl -2.211 -0.617 0.513; Cl 1.285 -1.389 -1.397"}}, {"species": "nPr", "name": "propyl radical", "formula": "C3H7", "smiles": "[CH2]CC", "spin": "doublet", "⟨S²⟩_in_ωB97M-V": 0.753}], "run_times": ["search over shapes, conformers and spins, with the learned potential OrbMol-v2, 3 runs (3 to 13 atoms): 12 to 70 s each on 4 vCPUs (AMD EPYC).", "PBE0-D3(BJ) relaxations and vibrations, in the DFT code (13 atoms): 216 s on 8 vCPUs (AMD EPYC).", "single points in four functionals, with PBE0's charges and bond orders, in the DFT code (13 atoms): 88 s on 8 vCPUs (AMD EPYC).", "PBE0-D3(BJ) relaxations and vibrations, in the DFT code, 2 runs (3 to 10 atoms): 15 to 102 s each on 4 vCPUs (AMD EPYC).", "single points in four functionals, with PBE0's charges and bond orders, in the DFT code, 2 runs (3 to 10 atoms): 35 to 43 s each on 4 vCPUs (AMD EPYC).", "PBE0 single points without and with spin–orbit coupling, in the DFT code, 3 runs (3 to 13 atoms): 13 to 23 s each on 4 vCPUs (AMD EPYC).", "CCSD(T) in a triple-zeta basis, and MP2 in a quadruple-zeta one, in the DFT code (13 atoms): 94 s on 16 vCPUs (AMD EPYC).", "CCSD(T) in a triple-zeta basis, and MP2 in a quadruple-zeta one, in the DFT code, 2 runs (3 to 10 atoms): 14 to 22 s each on 8 vCPUs (AMD EPYC).", "PBE0-D3(BJ) single points of the two unrelaxed fragments, in the DFT code (3 atoms): 8 s on 4 vCPUs (AMD EPYC)."]}